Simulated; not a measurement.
{"formula": "Tl2Hg3Te4", "space_group": "C2/c", "property": "the gap in a hybrid made for molecules, with unscreened exchange at long range", "method": {"name": "a long-range corrected hybrid, starting from the crystal as relaxed in r²SCAN+rVV10", "program": "dft", "settings": {"hybrid": "CAM-B3LYP"}, "run_in": "CAM-B3LYP", "as_run": ["The DFT code calculated the crystal as relaxed in r²SCAN+rVV10, with no atom moved, in CAM-B3LYP, which has 19% exact exchange at short range and 65% at long range, with parameters fitted to molecules."], "in_general": "CAM-B3LYP (Yanai et al., 2004) and LC-ωPBE (Vydrov and Scuseria, 2006) lack a crystal's screening. Spin–orbit coupling and zero-point motion are left out. Allowing for those, in our tests CAM-B3LYP's gaps were 1 to 3 eV too wide in semiconductors and main-group oxides, and LC-ωPBE's 4 to 5, reaching 5 and 7 with partly filled d shells. CAM-B3LYP was within about 1 eV in alkali halides and alkaline-earth fluorides. The DFT code gives the levels and the moments. Our own scripts find the band edges, taking levels between the k-mesh's points from a like hybrid of shorter range.", "caveats": ["Spin–orbit coupling, which is left out, may narrow this gap. In our tests on 202 insulators with thallium, pooled over methods from PBE and r²SCAN to hybrids and G₀W₀, it took 0.15 eV off the gap in the median, and up to 1.0."]}, "notes": ["The DFT code calculated the crystal as relaxed in r²SCAN+rVV10, with no atom moved, in CAM-B3LYP, which has 19% exact exchange at short range and 65% at long range, with parameters fitted to molecules."], "values": {"band_gap_by_CAM-B3LYP_in_eV": 3.61}, "structure": {"cell": {"a": 12.718, "b": 7.432, "c": 13.809, "beta": 117.38}, "sites": [["Tl", "8f", 0.1561, 0.0887, 0.0424], ["Hg", "4e", 0, 0.1399, 0.25], ["Hg", "8f", 0.0571, 0.3749, 0.6521], ["Te", "8f", 0.1064, 0.3658, 0.4368], ["Te", "8f", 0.1872, 0.0964, 0.7698]], "relaxed_in": "r²SCAN+rVV10", "starting_structure": "a measured one from the Crystallography Open Database"}, "notes_on_the_results": {"notes": ["Band gap (CAM-B3LYP): 3.61 eV, direct, at Γ. Spin–orbit coupling, which is left out, may narrow this gap. In our tests on 202 insulators with thallium, pooled over methods from PBE and r²SCAN to hybrids and G₀W₀, it took 0.15 eV off the gap in the median, and up to 1.0. r²SCAN+rVV10's own gap is 0.96 eV, and direct."]}, "run_times": {"this_calculation": ["CAM-B3LYP single point (18 atoms, 30 k-points): 4.6 min on 32 vCPUs (Intel Xeon).", "The DFT code, double-range-separated hybrid single point with band energies (18 atoms, 30 k-points, bands at 8 k-points): 3.7 min on 32 vCPUs (AMD EPYC).", "Together these used 4.4 vCPU-hours."]}}